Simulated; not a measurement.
{"formula": "La3Au2Zn2Ge4", "space_group": "Immm", "property": "electric field gradients and quadrupole couplings", "method": {"name": "r²SCAN", "program": "dft", "known_error": "These runs use's own PAW data, which differ from the ground state's."}, "notes": ["The gradients are for atoms at rest. Vzz is the tensor's principal value of largest size. A coupling is the size of eQVzz/h, for the isotope's tabulated quadrupole moment Q (Stone, IAEA, INDC(NDS)-0833, 2021). A site's number counts its element's sites in the structure's order.", "Spin–orbit coupling is left out, which can move the gradients at and beside Au. In our tests it moved some heavy elements' by next to nothing, and Bi's in Bi₂Se₃ by over half."], "caution": "Some of these results are doubtful; see the notes after them.", "structure": {"cell": {"a": 4.284, "b": 4.401, "c": 25.734}, "sites": [["La", "2a", 0, 0, 0], ["La", "4j", 0.5, 0, 0.3528], ["Au", "4j", 0.5, 0, 0.0961], ["Zn", "4i", 0, 0, 0.2504], ["Ge", "4i", 0, 0, 0.4514], ["Ge", "4j", 0.5, 0, 0.1949]], "relaxed_in": "r²SCAN", "starting_structure": "a calculated one from the Open Quantum Materials Database"}, "values": {"sites": {"La1": {"Vzz_1e21_V_per_m2": 1.02, "asymmetry": 0.36, "isotope": "139La", "quadrupole_coupling_size_MHz": 5.07, "highest_NQR_line_MHz": 1.07}, "La2": {"Vzz_1e21_V_per_m2": 3.34, "asymmetry": 0.52, "isotope": "139La", "quadrupole_coupling_size_MHz": 16.6, "highest_NQR_line_MHz": 3.46}, "Au": {"Vzz_1e21_V_per_m2": 26.4, "asymmetry": 0.28, "Vzz_axis": "along a", "isotope": "197Au", "quadrupole_coupling_size_MHz": 349, "highest_NQR_line_MHz": 177}, "Zn": {"Vzz_1e21_V_per_m2": -3.19, "asymmetry": 0.23, "isotope": "67Zn", "quadrupole_coupling_size_MHz": 9.4, "highest_NQR_line_MHz": 2.79}, "Ge1": {"Vzz_1e21_V_per_m2": 7.0, "asymmetry": 0.74, "isotope": "73Ge", "quadrupole_coupling_size_MHz": 33.2, "highest_NQR_line_MHz": 5.28}, "Ge2": {"Vzz_1e21_V_per_m2": 2.74, "asymmetry": 0.85, "isotope": "73Ge", "quadrupole_coupling_size_MHz": 13.0, "highest_NQR_line_MHz": 2.03}}}, "ground_state": {"method": "r²SCAN", "program": "dft", "energy_above_hull_meV_per_atom": 0, "magnetic_order": "none"}, "notes_on_the_results": {"notes": ["By Löwdin's projections in the DFT code, Au's d orbitals hold 9.54 electrons, and dxy + dx²−y² − (dxz + dyz)/2 − dz² is −0.06, with z along the axis of Vzz. These counts move charge from anions to cations, so they compare only between sites with like neighbours, and to about 0.03 electron. A positive imbalance makes Vzz more positive, but uneven p orbitals, which aren't counted, often outweigh it.", "The gradient at Au is less sure than the known error says. Those of linear gold(I) were 11 to 38% too small, and those of square-planar gold(III) up to 1.9 mm/s off, most of all where the measured one is near zero.", "At La1, La2, Zn, Ge1 and Ge2, a coarser mesh of k-points may change the gradient by up to a quarter, or by 0.04 × 10²¹ V/m² where it is small.", "Where the asymmetry is near 1, Vzz's sign and axis say little."]}, "run_times": {"this_property": ["r²SCAN single point with electric field gradients (11 atoms, 768 k-points): 64 s on 4 vCPUs (Intel Xeon).", "r²SCAN single point with electric field gradients on a coarser k-mesh as a check (11 atoms, 400 k-points): 36 s on 4 vCPUs (Intel Xeon).", "r²SCAN single point (11 atoms, 400 k-points): 18 s on 16 vCPUs (AMD EPYC).", "Together these used 11 vCPU-minutes."]}}